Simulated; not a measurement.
{"formula": "LaSc2Co9", "space_group": "R-3m", "property": "relaxed structure and formation energy", "method": {"name": "r²SCAN", "program": "dft", "known_error": "On magnetic metals in our tests, it missed measured formation enthalpies by 0.08 eV per atom and volumes by 2% on average. Its competing phases and elements may have used any of our builds. Put on one zero, their energies agreed within 0.13 meV per atom in nine of ten, but about one magnetic run in fifty ended in another state."}, "notes": ["A learned potential took the relaxation's first steps, and DFT finished it. No distortion of lower symmetry was looked for, except any that an order of spins or orbitals brings, so the crystal may be unstable against one.", "The hull is built from a list of measured and predicted phases of these elements, in the same method. Most of those were relaxed by a learned potential and then loosely by DFT, which in a few left the potential's cell as it was.", "In our tests the cohesive energies of 22 transition metals missed by 0.4 eV per atom on average, and a compound carries its elements' errors in proportion.", "The states at the Fermi level are averaged over about 0.1 eV.", "A label such as Co1 counts that element's sites, in the structure's order.", "The formation energy is relative to double hcp La, hcp Sc (ferromagnetic in r²SCAN, unlike the real metal; the moments lower that metal by about 40 meV per Sc atom) and ferromagnetic fcc Co (lower in r²SCAN than its usual form).", "Our list of phases has no other structure of this formula, so none was compared.", "r²SCAN puts the magnetic metals Cr, Fe and Co too low in energy beside many of their compounds, so one that has been made can seem unstable, most of all where that element is among its competing phases. In our tests, the formation energies of CoSb, Co₂P, Zr₂Co, HfCo₂, FeGe, FeSi and Cr₃Si lay about 0.1 to 0.2 eV per atom above measured ones, but those of Pt's alloys with Cr or Fe (CrPt₃, FePt, FePt₃ and Fe₃Pt) lay about as far below.", "r²SCAN can give a metal moments that are too large, or that the real one lacks, and can choose the wrong order."], "structure": {"cell": {"a": 4.988, "c": 23.505}, "sites": [["La", "3a", 0, 0, 0], ["Sc", "6c", 0, 0, 0.1439], ["Co", "3b", 0, 0, 0.5], ["Co", "6c", 0, 0, 0.3294], ["Co", "18h", 0.1663, 0.8337, 0.2478]], "relaxed_in": "r²SCAN", "before_relaxation": {"source": "a calculated one from the Alexandria database", "space_group": "R-3m", "cell": {"a": 4.935, "c": 23.903}, "sites": [["La", "3a", 0, 0, 0], ["Sc", "6c", 0, 0, 0.1419], ["Co", "3b", 0, 0, 0.5], ["Co", "6c", 0, 0, 0.3356], ["Co", "18h", 0.1633, 0.8367, 0.2478]]}}, "values": {"formation_energy_eV_per_atom": -0.11, "energy_above_hull_meV_per_atom": 40, "cohesive_energy_eV_per_atom": 4.65, "band_gap_eV": 0.0, "states_at_fermi_level_per_eV_per_atom": 0.99, "unenhanced_sommerfeld_coefficient_mJ_per_K2_per_mol_of_atoms": 2.32, "density_g_per_cm3": 7.47, "volume_Å3_per_atom": 14.07, "magnetic_order": "ferromagnetic", "kind_of_order_is_decided_in_this_method": true, "net_moment_μB_per_formula_unit": 11.93, "dimensions_of_bonding": 3, "is_polar": false, "nearest_neighbours_Å": {"Co–Co": 2.39, "Sc–Co": 2.83, "La–Co": 2.88}, "neighbours": {"La": "18 Co (6 at 2.88 and 12 at 3.20 Å) and 2 Sc at 3.38 Å", "Sc": "12 Co (3 at 2.83, 6 at 2.85 and 3 at 2.93 Å), 3 Sc at 3.07 Å and 1 La at 3.38 Å", "Co1": "6 Co at 2.39 Å and 6 Sc at 2.93 Å [icosahedron]", "Co2": "9 Co (3 at 2.40, 3 at 2.55 and 3 at 2.89 Å) and 3 La at 2.88 Å", "Co3": "7 Co at 2.39 to 2.55 Å, 3 Sc (1 at 2.83 and 2 at 2.85 Å) and 2 La at 3.20 Å [icosahedron]"}, "lowest_mixture_of_other_formulas": [{"formula": "ScCo2", "space_group": "Fd-3m", "share_of_atoms": 0.5, "formation_energy_eV_per_atom": -0.275, "structure_is_from": "the Materials Project"}, {"formula": "LaCo3", "space_group": "R-3m", "share_of_atoms": 0.267, "formation_energy_eV_per_atom": -0.036, "structure_is_from": "Alexandria"}, {"formula": "LaCo13", "space_group": "Fm-3c", "share_of_atoms": 0.233, "formation_energy_eV_per_atom": -0.012, "structure_is_from": "the Materials Project"}], "energy_above_that_mixture_meV_per_atom": 40}, "run_times": {"relaxation_and_ground_state": ["The learned potential PET-OMat, first guess at the structure, which DFT may not use (12 atoms): 10 s on 4 vCPUs (AMD EPYC).", "r²SCAN single point, 3 runs (12 atoms, spin-polarised): from 35 s (64 k-points) to 97 s (256 k-points, light settings) on 4 vCPUs (AMD EPYC), summing to 3.0 min.", "r²SCAN relaxation, 4 runs (spin-polarised): from 17 s (12 atoms, 256 k-points, 2 steps) to 51 s (12 atoms, 256 k-points, 11 steps) on 16 vCPUs (AMD EPYC), summing to 2.0 min.", "r²SCAN single point, 6 runs (12 atoms, 256 k-points, light settings): from 13 s to 61 s (spin-polarised) on 4 vCPUs (AMD EPYC), summing to 3.4 min.", "r²SCAN single point, 11 runs (spin-polarised): from 16 s to 37 s (both of those: 24 atoms, 128 k-points, light settings) on 16 vCPUs (AMD EPYC), summing to 4.3 min.", "r²SCAN single point with band energies (12 atoms, 500 k-points, bands at 150 k-points, spin-polarised): 20 s on 16 vCPUs (AMD EPYC).", "Together these used 2.2 vCPU-hours."]}}